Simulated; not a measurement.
{"step": "cyclo[CH(SiI3)CHCHCHCH]* → cyclo[CH(SiI2)CHCHCHCH]* + I*", "face": "C49-TiSi₂(021)", "about": "Part of a network of reactions for the thermal atomic layer deposition of TiSi2 on itself. The slab was cut from the crystal at rev-vdW-DF2's lattice (a = 3.537, b = 13.585, c = 3.572 Å), and is 8.6 Å thick, with its lowest 56% of atoms held and Si outermost. In rev-vdW-DF2 it had the lowest surface energy, by only 0.1%, of 34 endings of 9 low-index faces that aren't polar, each in its smallest cell, at chemical potentials midway between those of the film's equilibria with its two neighbouring solids. In rev-vdW-DF2's tests of this slab with Cl, CO and an adatom, a finer k-mesh than the energies' moved an energy of adsorption by up to 0.010 eV (0.7%), a wider cell (where the site was the same) by 0.01 eV (0.8%), and more held layers by 0.04 eV (3.3%), where the percentages are of those energies' mean size. By rev-vdW-DF2's static energies this ending would take up more Si even at the film's Si-poor limit, so a lone fragment here binds to a face that would probably be partly covered. The solid TiSi2 of a cycle's reactions is the usual form, against which this one's static energy is -0.015 eV an atom in rev-vdW-DF2. The film is taken to be this form of the crystal, though it may grow in another, or be amorphous.", "method": "Plane-wave PAW DFT in our DFT code. rev-vdW-DF2 made the structures and vibrations, from starts that learned potentials proposed, and r²SCAN+rVV10, optB88-vdW and RPBE are single points on those structures. optB88-vdW is close kin to rev-vdW-DF2, so their agreement shows little, and RPBE has no dispersion, so it binds large fragments too weakly. A star marks what is adsorbed. Each fragment is alone in its cell on a clean face, where a film that grows is crowded and rough. Energies are electronic, with no zero-point energy unless they say so. The slab is Ti30Si60, with its lowest 50 atoms held, in a cell of 1.36 nm² by 27.5 Å, with a dipole correction. Its k-mesh is 2×2 shifted for structures and 3×3 for energies, which are extrapolated from a Gaussian smearing of 0.2 eV. Each energy had a search for lower electronic states. rev-vdW-DF2's also tested for a magnet, and the other methods have spin only where it found one. Wavenumbers are with the slab held still, so by the reduced mass the stretch of a bond to one of its atoms is too low, by up to about half where that atom is much the lighter. Reactants and products are each at their lowest found, and apart, from runs that aren't among those timed here. For a metal complex that any cycle doses, a whole silane, H2, O2, O3 and N2O, that is only among the forms in which it lands from the gas. Free molecules and solids were relaxed in rev-vdW-DF2 too, in cells and meshes of their own, and each method has one cutoff for them and the slab. Atoms count as bonded within 1.22 times the sum of their covalent radii plus 0.1 Å, and hollows of different stacking aren't told apart.", "search": "The learned potential PET-MAD began 18 scans and 40 guesses with the bonds half made, and refined the lowest, which it also tried at 24 other places. Another learned potential climbed from 32 copies of the lowest tops. DFT tried 3 of the lowest paths, and a lower one may exist. Moves between sites and conformers are taken to be faster than the step. One calculator jumped between all these structures, which is the likely cause of any warning on its trajectory's energy.", "known_errors": ["Against 15 barriers of small molecules on Ru, Rh, Ir and NiAl, derived from measurements (three are those of functionals that match molecular beams, one of them RPBE), the mean absolute error was 0.41 eV (46% of the mean size) in rev-vdW-DF2, 0.50 (55%) in r²SCAN+rVV10, 0.35 (39%) in optB88-vdW and 0.16 (18%) in RPBE. On average rev-vdW-DF2 put the 7 from the gas 0.56 eV (77%) too low, the 5 splittings on the surface 0.29 eV (31%) too low and the 3 recombinations 0.28 eV (22%) too high. In rev-vdW-DF2, 29 differences between them of over 0.2 eV (0.87 on average) were 58% off, and 86% had the right sign. So rev-vdW-DF2 missed our pass mark (0.2 eV and 25%, with differences under 50% off and 85% right in sign). RPBE met it. Trends between faces are barely tested. No measured case had a halogen, a precursor or a large ligand, or was on Mo or a silicide.", "A random 162 steps were searched again on PET-MAD alone, about three times as hard and from another seed. In rev-vdW-DF2 its top was over 0.1 eV lower (about 14% of a typical barrier) in 24, and that much higher in 11. Only 10 of the lower ones were converged saddles that lead to the products, and those were at most 0.5 eV lower.", "As a test of the program alone, VASP made r²SCAN+rVV10 single points on the same structures for 1099 steps of smaller fragments without spin. Its barriers differed from our DFT code's by a mean 0.004 eV (0.6% of their mean size), and by at most 0.03."], "outcome": "The top is a saddle that was converged on DFT's forces, with a negative curvature along its mode. DFT relaxations from its two sides gave the structures before and after it. Those could stop at 0.05 eV/Å, so either may be a shelf and no true minimum.", "top_above_the_reactants_eV": {"rev-vdW-DF2": 0.44, "r²SCAN+rVV10": 0.6, "optB88-vdW": 0.49, "RPBE": 0.6, "range": "0.16 eV, 30% of their mean size (0.16 eV without RPBE)"}, "top_above_the_free_molecule_eV": {"rev-vdW-DF2": -0.93, "r²SCAN+rVV10": -0.93, "optB88-vdW": -0.93, "RPBE": 0.89, "range": "1.82 eV, 198% of their mean size (0.00 eV without RPBE)", "signs": "differ, but only by RPBE's"}, "reaction_energy_eV": {"rev-vdW-DF2": -1.12, "r²SCAN+rVV10": -1.09, "optB88-vdW": -0.89, "RPBE": -0.49, "range": "0.63 eV, 70% of their mean size (0.23 eV without RPBE)", "signs": "agree"}, "rates": {"about": "By transition-state theory, at kT/h over the highest in free energy of the top and the two sides, with no tunnelling, diffusion or count of equivalent paths. Where two fragments meet, a constant is per site, and is to be multiplied by both coverages. The adsorbate's atoms vibrate harmonically on a rigid slab, with imaginary modes and those under 50 cm⁻¹ raised to that, which understates the entropy of what is loosely bound.", "°C": [200, 300, 400], "forward": {"rev-vdW-DF2_zero_point_change_to_the_top_eV": -0.03, "rev-vdW-DF2_prefactor_over_the_top_at_300_°C_per_s": "4.8e+12", "log10_rate_constant_per_s": {"rev-vdW-DF2": [8.2, 9.0, 9.6], "r²SCAN+rVV10": [6.5, 7.6, 8.4], "optB88-vdW": [7.7, 8.6, 9.2], "RPBE": [6.6, 7.7, 8.4], "range": [1.7, 1.4, 1.2], "range_without_RPBE": [1.7, 1.4, 1.2]}}, "backward": {"rev-vdW-DF2_zero_point_change_to_the_top_eV": 0.0, "rev-vdW-DF2_prefactor_over_the_top_at_300_°C_per_s": "2.5e+13", "log10_rate_constant_per_s": {"rev-vdW-DF2": [-3.3, -0.3, 1.7], "r²SCAN+rVV10": [-4.7, -1.5, 0.8], "optB88-vdW": [-1.4, 1.3, 3.1], "RPBE": [1.8, 3.9, 5.3], "range": [6.5, 5.4, 4.5], "range_without_RPBE": [3.3, 2.8, 2.3]}}, "from_the_gas": {"about": "Of an ideal gas that is trapped at every collision, and then either leaves or takes this step, on 15 sites a nm².", "collisions_per_site_and_s_at_10_Pa": [3700.0, 3400.0, 3100.0], "log10_chance_per_collision": {"rev-vdW-DF2": [0.0, -0.1, -0.5], "r²SCAN+rVV10": [0.0, -0.1, -0.5], "optB88-vdW": [0.0, -0.1, -0.5], "RPBE": [-17.0, -15.2, -14.0], "range": [17.0, 15.1, 13.5], "range_without_RPBE": [0.0, 0.0, 0.0]}}}, "in_rev-vdW-DF2": {"apart": {"cyclo[CH(SiI3)CHCHCHCH]*": "C to 1 Si (×2)", "I*": "I to 1 Si and 1 Ti", "cyclo[CH(SiI2)CHCHCHCH]*": "Si to 1 Si and 1 Ti; I to 1 Ti; C to 1 Si (×4)"}, "along_the_path": {"before": {"eV_against_the_top_on_the_structures_mesh": -0.39, "parting_I1–Si2_Å": 2.47, "bonded": "C to 1 Si (×2)"}, "top": {"eV_against_the_top_on_the_structures_mesh": 0.0, "parting_I1–Si2_Å": 2.94, "bonded": "I to 1 Si and 1 Ti; C to 1 Si (×2)"}, "after": {"eV_against_the_top_on_the_structures_mesh": -0.19, "parting_I1–Si2_Å": 3.5, "bonded": "I to 1 Si and 1 Ti; I to 1 Si; C to 1 Si (×2)"}}, "at_the_top": {"bonds_to_the_slab_Å": {"I1–Si(s)": [2.65], "I1–Ti(s)": [3.19], "C7–Si(s)": [2.04], "C13–Si(s)": [1.98]}, "own_bonds_Å": {"I1–Si2": 2.94, "Si2–I3": 2.51, "Si2–I4": 2.48, "Si2–C5": 1.92, "C5–C7": 1.53, "C7–C9": 1.49, "C9–C11": 1.35, "C5–C13": 1.55, "C11–C13": 1.49}, "bader_charge_e": -1.3, "bader_charges_e": {"I1": -0.33, "Si2": 1.42, "I3": -0.4, "I4": -0.4, "C5": -0.62, "C7": -0.47, "C9": -0.04, "C11": -0.05, "C13": -0.55}, "work_function_eV": {"clean": 4.95, "with_it": 4.63}, "d_band_centre_of_the_bonded_atoms_when_clean_eV": 1.01, "largest_move_of_a_slab_atom_Å": 0.33, "wavenumbers_cm-1": "27i 16 24 28 40 46 54 78 92 123 133 199 213 264 296 340 367 481 610 672 725 745 770 875 885 900 967 989 1009 1060 1088 1124 1140 1199 1236 1315 1531 2709 2958 2969 3099 3119", "structure_Å": "I1 0.00 0.00 1.79; Si2 -2.42 -0.59 3.36; I3 -2.59 -3.09 3.50; I4 -3.01 0.56 5.48; C5 -3.56 -0.10 1.89; H6 -3.06 -0.72 1.11; C7 -5.05 -0.43 2.00; H8 -5.31 -1.28 2.64; C9 -5.66 0.88 2.37; H10 -6.67 0.98 2.75; C11 -4.80 1.90 2.14; H12 -5.02 2.96 2.31; C13 -3.51 1.41 1.58; H14 -2.61 1.94 1.95; Ti(s) 0.89 1.19 -1.03; Si(s) -0.87 -0.90 -0.54; Si(s) -5.72 -1.00 0.15; Si(s) -3.59 1.48 -0.39"}}, "notes": ["cyclo[CH(SiI3)CHCHCHCH]* is taken as it lands from the gas, with no full bond from its Si to the slab. A form with one may be much lower, and may be the one in which it lands on another face.", "In RPBE the reactant lies above the free molecule at this structure, so that method's rates here mean little."], "run_times": ["a search for a fragment's poses with the learned potential PET-MAD (104 atoms): 1,108 s on 16 vCPUs (Intel Xeon).", "a search for a step's saddles with the learned potential PET-MAD (104 atoms): 1,639 s on 16 vCPUs (Intel Xeon).", "rev-vdW-DF2 search for a saddle and its ends in our DFT code, with the learned potential PET-MAD choosing the steps (104 atoms): 983 s on 16 vCPUs (AMD EPYC).", "rev-vdW-DF2 relaxation of a slab in our DFT code (90 atoms): 52 s on 16 vCPUs (Intel Xeon).", "rev-vdW-DF2 single point on a slab in our DFT code, with a search for lower electronic states, 3 runs (90 to 104 atoms): 22 to 1,604 s each on 16 vCPUs (AMD EPYC, Intel Xeon).", "r²SCAN+rVV10 single point on a slab in our DFT code, with a search for lower electronic states, 2 runs (90 to 104 atoms): 124 to 554 s each on 16 vCPUs (AMD EPYC, Intel Xeon).", "optB88-vdW single point on a slab in our DFT code, with a search for lower electronic states, 2 runs (90 to 104 atoms): 66 to 68 s each on 16 vCPUs (AMD EPYC, Intel Xeon).", "RPBE single point on a slab in our DFT code, with a search for lower electronic states, 2 runs (90 to 104 atoms): 38 to 164 s each on 16 vCPUs (AMD EPYC, Intel Xeon).", "searches for saddles and their ends with a learned potential, and not DFT (104 atoms): 33 s on one shared H100.", "rev-vdW-DF2 force constants of an adsorbate by finite differences in our DFT code, 3 runs (104 atoms): 575 to 859 s each on 16 vCPUs (AMD EPYC, Intel Xeon)."]}